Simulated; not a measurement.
{"material": "Fm-3m NbN(100) on P-6m2 WN(10-10)", "family": "joints between two conductors", "design": {"substrate": "WN", "film": "NbN", "fit": 1}, "method": "One abrupt interface between two stoichiometric slabs in vacuum, at 0 K, with the film strained to the substrate. Indices are on the axes of each space group's standard setting. Each crystal was relaxed beforehand in r²SCAN+rVV10 in VASP. The learned potential PET-MAD ranked its faces and endings, and with D3 chose the arrangement, and but for magnetic metals and some other magnets set the film's thinning and inner displacements and each slab's far face, which DFT holds as they are. r²SCAN+rVV10 in our DFT code (PAW, 480 eV, dipole correction) relaxed up to 6 Å on each side of the interface, and the same atoms of each slab alone, for up to three pairs of endings. The values are those of the pair with the highest work of separation less the cost of its two cuts, which is the potential's less what the bare slabs gain in DFT.", "check_against_measurements": {"summary": "The works were compared with published values for 30 pairs. The 6 pairs of solid elements, whose values rest on estimated surface energies, were 0.27 J/m² off (root mean square), but the 24 of a metal on a carbide, nitride or boride, mostly measured as liquid drops and then raised by 28% (the median by which the solid metals' calculated surface energies exceed their liquids' measured surface tensions), were 1.3 J/m² too high on average, and their differences hardly beat predicting none (1.15 against 1.26 J/m²). The work functions of 41 faces, nearly all of elements, were 0.31 eV off, and 0.11 eV too low on average. Works between other compounds, and the distance, are unchecked. About a fifth of the library was added after this comparison: most of its magnets, ordered alloys and semimetals, every crystal of over 24 atoms, and those with Pr, Nd or a noble gas.", "properties": {"work of separation": {"bar": "missed, with an error in a change of 1.18 J/m², against a bar of 0.45 and 1.44 for predicting no change", "least_change_taken_as_resolved": "1.45 J/m²"}, "contact potential": {"bar": "missed, with an error in a change of 0.41 eV, against a bar of 0.30 and 0.82 for predicting no change", "least_change_taken_as_resolved": "0.45 eV"}}}, "warnings": ["Nothing tests how far the two crystals would react in time, or whether this interface could be grown. Other faces, endings or oxygen contents can give very different values."], "substrate": {"formula": "WN", "space_group": "P-6m2", "lattice_lengths_A": [2.845, 2.845, 2.888], "face": "(10-10)", "cells_in_the_ending": 1, "outer_planes_before_relaxing": "N, W at 0.8 Å, N at 2.5 Å", "on_the_relaxed_bare_face": "each element's outermost atom lies at a depth of 0.0 Å for N and 0.7 Å for W", "bare_work_function_eV": 5.08}, "film": {"formula": "NbN", "space_group": "Fm-3m", "lattice_lengths_A": [4.404, 4.404, 4.404], "face": "(100)", "cells_in_the_ending": 1, "outer_planes_before_relaxing": "NbN, NbN at 2.2 Å", "on_the_relaxed_bare_face": "each element's outermost atom lies at a depth of 0.0 Å for N and 0.4 Å for Nb", "note": "The lattice lengths are the unstrained crystal's, and the bare levels the strained film's.", "bare_work_function_eV": 2.91}, "fit": "4 cells of NbN(100) on 5 of WN(10-10), with [01-1] along [2-423], in 41.1 Å² and 98 atoms; the film is strained by +3.7% and +2.1% in the plane and −0.8% along its normal", "values": {"work_of_separation_J_per_m2": 2.4, "shortest_distance_across_A": 2.14, "contact_potential_eV": -2.17}, "standard_errors": {}, "definitions": {"work_of_separation_J_per_m2": "The energy to part the interface into two relaxed slabs, with the film still strained.", "shortest_distance_across_A": "The shortest distance between an atom of the substrate and one of the film.", "contact_potential_eV": "The film's work function less the substrate's, on the bare faces that join."}, "search": ["the learned potential PET-MAD, with D3's dispersion, relaxed 32 placings, and has a work of separation of 1.81 J/m² for this one", "WN ends, before relaxing and in one cell of its face, in N, W at 0.8 Å, N at 2.5 Å", "NbN ends, before relaxing and in one cell of its face, in NbN, NbN at 2.2 Å"], "other_endings": [], "bonding": "shortest distance across 2.14 Å (Nb–N, the film's atom first); contacts within 1.17 times their covalent radii and 0.7 Å of both atoms' shortest: Nb–N 14.6 per nm² at 2.14–2.32 Å, Nb–W 4.9 per nm² at 2.88 Å", "structure": {"cell_A": [[-5.69, 2.888, 0.0], [-2.845, -5.776, 0.0], [0.0, 0.0, 38.4]], "symbols": "W N W N W N W N W N W N W N W N W N W N W N W N W N W N W N W N W N W N W N W N W N W N W N W N W N Nb N Nb N Nb N Nb N Nb N Nb N Nb N Nb N Nb N Nb N Nb N Nb N Nb N Nb N Nb N Nb N Nb N Nb N Nb N Nb N Nb N Nb N Nb N Nb N", "substrate_atoms": 50, "positions_from_the_learned_potential_A": [[-5.69, -2.89, 7.36], [-4.27, -1.45, 8.07], [-4.27, -2.89, 9.72], [-2.85, -1.44, 10.57], [-5.69, -2.89, 12.2], [-4.27, -1.44, 13.02], [-4.27, -2.89, 14.66], [-2.84, -1.41, 15.45], [-5.73, -2.91, 17.08], [-4.36, -1.49, 17.79], [-5.69, -0.0, 7.36], [-4.27, 1.44, 8.07], [-4.27, -0.0, 9.72], [-5.69, -4.33, 10.57], [-5.69, -0.0, 12.2], [-4.27, 1.44, 13.02], [-4.28, -0.01, 14.67], [-2.85, 1.41, 15.45], [-5.69, -0.01, 17.09], [-4.26, 1.37, 17.89], [-2.84, -2.89, 7.36], [-1.42, -1.45, 8.07], [-1.42, -2.89, 9.72], [-5.69, 1.45, 10.57], [-2.84, -2.89, 12.2], [-1.42, -1.44, 13.02], [-7.1, 0.0, 14.66], [-5.69, 1.44, 15.45], [-2.81, -2.88, 17.07], [-1.43, -1.39, 17.88], [-2.84, -0.0, 7.36], [-4.27, -4.33, 8.07], [-1.42, -0.0, 9.72], [-2.85, -4.33, 10.57], [-2.84, 0.0, 12.2], [-4.27, -4.33, 13.02], [-1.41, 0.0, 14.67], [-2.83, -4.31, 15.45], [-2.84, -0.01, 17.13], [-4.17, -4.29, 17.79], [-5.69, 2.89, 7.36], [-7.11, -1.45, 8.07], [-7.11, -2.89, 9.72], [-5.69, -1.44, 10.57], [-8.53, -2.89, 12.2], [-7.11, -1.44, 13.02], [-7.12, -2.9, 14.66], [-5.71, -1.47, 15.45], [-0.0, -0.0, 17.1], [-7.12, -1.45, 17.89], [-7.83, -2.91, 30.78], [-4.28, 0.7, 31.04], [-4.27, 0.71, 28.87], [-7.83, -2.9, 28.72], [-7.84, -2.92, 26.57], [-4.28, 0.69, 26.57], [-4.22, 0.91, 24.37], [-7.83, -2.72, 24.47], [-7.67, -2.96, 22.29], [-4.24, 0.64, 22.23], [-4.13, 0.92, 20.07], [-7.8, -2.97, 20.19], [-4.99, -4.35, 30.78], [-1.43, -0.74, 31.04], [-1.43, -0.73, 28.87], [-4.98, -4.34, 28.72], [-4.99, -4.36, 26.57], [-1.44, -0.75, 26.57], [-1.31, -0.9, 24.37], [-4.84, -4.49, 24.47], [-5.0, -4.21, 22.3], [-1.4, -0.66, 22.22], [-1.51, -0.93, 20.05], [-5.0, -4.37, 20.21], [-6.41, -0.02, 30.78], [-5.7, -2.19, 31.04], [-5.69, -2.18, 28.87], [-6.4, -0.01, 28.72], [-6.41, -0.03, 26.57], [-5.7, -2.19, 26.57], [-5.59, -2.32, 24.36], [-6.26, -0.16, 24.46], [-6.52, 0.04, 22.29], [-5.66, -2.07, 22.11], [-5.45, -1.69, 19.65], [-6.37, 0.07, 20.17], [-3.57, -1.47, 30.78], [-2.85, -3.63, 31.04], [-2.85, -3.62, 28.87], [-3.56, -1.45, 28.72], [-3.57, -1.47, 26.57], [-2.86, -3.64, 26.57], [-2.8, -3.43, 24.37], [-3.56, -1.28, 24.47], [-3.5, -1.59, 22.31], [-2.83, -3.73, 22.12], [-3.05, -4.11, 19.63], [-3.49, -1.44, 20.21]], "relaxed_positions_A": [[-5.69, -2.89, 7.36], [-4.27, -1.45, 8.07], [-4.27, -2.89, 9.72], [-2.85, -1.44, 10.57], [-5.69, -2.89, 12.2], [-4.27, -1.44, 13.02], [-4.27, -2.89, 14.67], [-2.85, -1.4, 15.45], [-5.71, -2.91, 17.07], [-4.38, -1.51, 17.83], [-5.69, -0.0, 7.36], [-4.27, 1.44, 8.07], [-4.27, -0.0, 9.72], [-5.69, -4.33, 10.57], [-5.69, 0.0, 12.2], [-4.27, 1.44, 13.02], [-4.29, -0.01, 14.69], [-2.84, 1.4, 15.45], [-5.68, -0.02, 17.11], [-4.28, 1.4, 17.9], [-2.84, -2.89, 7.36], [-1.42, -1.45, 8.07], [-1.42, -2.89, 9.72], [-5.69, 1.45, 10.57], [-2.84, -2.89, 12.2], [-1.42, -1.44, 13.02], [-7.09, 0.01, 14.68], [-5.69, 1.45, 15.45], [-2.83, -2.87, 17.07], [-1.42, -1.4, 17.9], [-2.84, -0.0, 7.36], [-4.27, -4.33, 8.07], [-1.42, -0.0, 9.72], [-2.85, -4.33, 10.57], [-2.84, 0.0, 12.2], [-4.27, -4.33, 13.02], [-1.4, 0.01, 14.69], [-2.82, -4.31, 15.45], [-2.85, 0.0, 17.14], [-4.16, -4.26, 17.83], [-5.69, 2.89, 7.36], [-7.11, -1.45, 8.07], [-7.11, -2.89, 9.72], [-5.69, -1.44, 10.57], [-8.53, -2.89, 12.2], [-7.11, -1.44, 13.02], [-7.13, -2.9, 14.68], [-5.72, -1.47, 15.45], [-0.01, 0.02, 17.11], [-7.11, -1.44, 17.94], [-7.82, -2.88, 30.76], [-4.26, 0.73, 31.02], [-4.25, 0.74, 28.84], [-7.81, -2.87, 28.7], [-7.82, -2.89, 26.55], [-4.26, 0.72, 26.55], [-4.19, 0.96, 24.37], [-7.97, -2.78, 24.47], [-7.67, -2.88, 22.32], [-4.26, 0.72, 22.17], [-4.02, 0.9, 19.96], [-7.61, -2.91, 20.22], [-4.97, -4.32, 30.76], [-1.41, -0.71, 31.02], [-1.41, -0.7, 28.84], [-4.96, -4.31, 28.7], [-4.97, -4.33, 26.55], [-1.42, -0.72, 26.55], [-1.48, -0.94, 24.37], [-4.83, -4.41, 24.47], [-5.0, -4.18, 22.34], [-1.42, -0.71, 22.16], [-1.66, -0.89, 19.96], [-4.92, -4.41, 20.24], [-6.39, 0.01, 30.76], [-5.68, -2.16, 31.02], [-5.67, -2.15, 28.84], [-6.38, 0.02, 28.7], [-6.4, -0.0, 26.55], [-5.68, -2.17, 26.55], [-5.75, -2.31, 24.35], [-6.24, -0.09, 24.47], [-6.54, 0.0, 22.32], [-5.66, -2.07, 22.07], [-5.6, -1.7, 19.68], [-6.58, 0.04, 20.21], [-3.55, -1.44, 30.76], [-2.83, -3.6, 31.02], [-2.83, -3.59, 28.84], [-3.54, -1.43, 28.7], [-3.55, -1.44, 26.55], [-2.84, -3.61, 26.55], [-2.77, -3.45, 24.35], [-3.69, -1.35, 24.47], [-3.52, -1.58, 22.34], [-2.86, -3.69, 22.07], [-2.94, -4.08, 19.68], [-3.61, -1.37, 20.24]], "largest_force_eV_per_A": 0.052}, "run_times": ["structure search with the learned potential PET-MAD and D3 (98 atoms): 163 s on 16 vCPUs (AMD EPYC).", "r²SCAN+rVV10 relaxation of a slab in our DFT code, 5 runs (48 to 98 atoms): 54 to 999 s each on 16 vCPUs (Intel Xeon).", "r²SCAN+rVV10 single point of a slab in our DFT code, 3 runs (48 to 98 atoms): 50 to 202 s each on 16 vCPUs (Intel Xeon)."]}